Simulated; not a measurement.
{"formula": "Hf5N4", "space_group": "I4/m", "property": "relaxed structure and formation energy", "method": {"name": "r²SCAN", "program": "dft", "known_error": "On compounds other than oxides and halides in our tests, it missed measured formation enthalpies by 0.06 eV per atom and volumes by 1.6% on average. Its competing phases and elements may have used one too. Put on one zero, their energies agreed within 0.13 meV per atom in nine of ten, but about one magnetic run in fifty ended in another state."}, "notes": ["A learned potential took the relaxation's first steps, and DFT finished it. No distortion of lower symmetry was looked for, except any that an order of spins or orbitals brings, so the crystal may be unstable against one.", "The values with spin–orbit coupling rest on a further run, with no atom moved. All the others leave it out.", "The hull is built from a list of measured and predicted phases of these elements, in the same method. Most of those were relaxed by a learned potential and then loosely by DFT, which in a few left the potential's cell as it was.", "In our tests the cohesive energies of 22 transition metals missed by 0.4 eV per atom on average, and a compound carries its elements' errors in proportion.", "The states at the Fermi level are averaged over about 0.1 eV.", "A label such as Hf1 counts that element's sites, in the structure's order.", "The formation energy is relative to hcp Hf and N₂ molecules.", "Our list of phases has no other structure of this formula, so none was compared."], "values": {"formation_energy_eV_per_atom": -1.703, "energy_above_hull_meV_per_atom": 43, "cohesive_energy_eV_per_atom": 7.37, "band_gap_eV": 0.0, "states_at_fermi_level_per_eV_per_atom": 0.44, "unenhanced_sommerfeld_coefficient_mJ_per_K2_per_mol_of_atoms": 1.03, "density_g_per_cm3": 13.62, "volume_Å3_per_atom": 12.85, "magnetic_order": "none", "formation_energy_with_spin_orbit_eV_per_atom": -1.7, "band_gap_with_spin_orbit_eV": 0.0, "states_at_fermi_level_with_spin_orbit_per_eV_per_atom": 0.45, "dimensions_of_bonding": 3, "is_polar": false, "nearest_neighbours_Å": {"Hf–N": 2.2}, "neighbours": {"Hf1": "4 N at 2.27 Å and 12 Hf (4 at 3.14 and 8 at 3.24 Å)", "Hf2": "5 N at 2.20 to 2.29 Å and 12 Hf at 3.14 to 3.24 Å", "N": "6 Hf at 2.20 to 2.29 Å"}, "lowest_mixture_of_other_formulas": [{"formula": "Hf3N2", "space_group": "R-3m", "share_of_atoms": 0.556, "formation_energy_eV_per_atom": -1.608, "structure_is_from": "the Materials Project"}, {"formula": "HfN", "space_group": "P6_3/mmc", "share_of_atoms": 0.444, "formation_energy_eV_per_atom": -1.918, "structure_is_from": "OQMD"}], "energy_above_that_mixture_meV_per_atom": 43}, "structure": {"cell": {"a": 7.107, "c": 4.579}, "sites": [["Hf", "2a", 0, 0, 0], ["Hf", "8h", 0.1955, 0.3958, 0], ["N", "8h", 0.0991, 0.6968, 0]], "relaxed_in": "r²SCAN", "before_relaxation": {"source": "a calculated one from the Alexandria database", "space_group": "I4/m", "cell": {"a": 7.142, "c": 4.576}, "sites": [["Hf", "2a", 0, 0, 0], ["Hf", "8h", 0.194, 0.395, 0], ["N", "8h", 0.0997, 0.6974, 0]]}}, "notes_on_the_results": {"notes": ["Through its 4 N, Hf1 shares edges with 4 Hf, and corners with 12 Hf (Hf–N–Hf 91 to 180°). Through its 5 N, Hf2 shares edges with 8 Hf, and corners with 9 Hf (Hf–N–Hf 91 to 180°).", "The HfN in the mixture lies 39 meV per atom below a measured form, which is in space group Fm-3m (COD 1539063).", "The relaxed crystal is itself among the listed phases, one from Alexandria.", "Weak moments appear on a coarse mesh of k-points, but the finest leaves only a net 0.17 μB in its cell of 9 atoms, which counts as a trace."]}, "run_times": {"relaxation_and_ground_state": ["The learned potential PET-MAD, first guess at the structure, which DFT may not use (9 atoms): 11 s on 4 vCPUs (AMD EPYC).", "r²SCAN single point, 5 runs (9 atoms): from 11 s (96 k-points, spin-polarised) to 21 s (768 k-points) on 4 vCPUs (AMD EPYC), summing to 75 s.", "r²SCAN single point (9 atoms, 768 k-points, spin-polarised): 13 s on 16 vCPUs (AMD EPYC).", "r²SCAN relaxation, 4 runs (9 atoms): from 9 s (320 k-points, 5 steps) to 54 s (768 k-points, spin-polarised, 9 steps) on 16 vCPUs (AMD EPYC), summing to 90 s.", "r²SCAN single point with band energies (9 atoms, 384 k-points, bands at 282 k-points): 10 s on 16 vCPUs (AMD EPYC).", "r²SCAN single point with density of states (9 atoms, 192 k-points, 1,536-point k-mesh for the density of states): 10 s on 16 vCPUs (AMD EPYC).", "r²SCAN+SOC single point with density of states (9 atoms, 192 k-points, 1,536-point k-mesh for the density of states): 23 s on 16 vCPUs (AMD EPYC).", "Together these used 45 vCPU-minutes."]}}